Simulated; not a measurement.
{"material": "amorphous SiO₂/largely crystalline HfO₂ with an oxide layer of 50% La and 50% Sm", "family": "dipole layers between amorphous silica and largely crystalline hafnia", "design": {"dopant": "La", "codopant": "Sm", "share": 50}, "added_cations_1e14_per_cm2": {"La": 3.63, "Sm": 3.63}, "method": "Learned potentials made this structure. NEP89 quenched the two films, and PET-MAD relaxed them, and then, with every mass set to 25 u, melted the middle of the stack at 5000 K, held it at 3200 K for 4.5 ps, cooled it to 1400 K in 9 ps and then to 100 K, and relaxed it. r²SCAN in our DFT code at 500 eV (PAW, Γ point, dipole correction) then relaxed it for up to 12 steps, towards 0.12 eV/Å. Atoms tagged 0 stayed where the potentials put them, and those tagged 2 moved as one body. The undoped stacks' and crystalline oxides' values were calculated beforehand in our DFT code, with the same PAW files. A threshold shift is the vacuum step of a blank, which is the same stack with a layer of HfO₂, less this stack's. The learned potential is poor for open 4f shells, so it melted Y in place of Sm, and only the DFT relaxation tells the two apart. There Sm is trivalent, with its 4f electrons held in the core, so their levels are left out of the gap.", "check_against_measurements": "This method missed its check: for six elements, differences between mean shifts were 0.32 V off, where 0.25 was allowed and predicting no change gives 0.44. That supports a large change's direction, and not its size. The other quantities are unchecked. No measured shift was compared for Sm.", "limits": "There is no silicon channel, gate metal or fixed charge, and the layer was put at the interface by hand. The potentials have no explicit long-range electrostatics. PET-MAD's energies favour large dipoles more than r²SCAN's do, so it probably exaggerates differences between layers. The slab's free faces can set its gap. The melt's height is fixed by an assumed volume for each oxide, which the added thickness mostly repeats.", "note": "This is one small glass. Its step scatters from glass to glass by 0.6 to 1.2 V, depending on the layer, so only the mean of many is a prediction. A state's shares are as our DFT code divides it among the atoms, and another division would give other shares.", "caution": "Some of these results are doubtful; see the notes after them.", "zero_of_the_shifts": "The blank only adds HfO₂ to HfO₂, which should shift nothing, yet its vacuum step lies 0.26 ± 0.05 V from that of the stack with no layer, for an unknown cause. So the zero of these shifts is unsure by about that much, and those from the blank were mostly more negative than the measured ones.", "threshold_shift_of_all_cells_V": {"mean": -0.546, "standard_error": 0.072, "cells": 128, "mean_from_the_stack_with_no_layer": -0.282}, "r2SCAN": {"vacuum_step_hafnia_less_silica_eV": 0.377, "slab_gap_eV": 3.499, "highest_filled_state_shares": {"O": 0.95, "Si": 0.0, "Hf": 0.04, "La": 0.0, "Sm": 0.0}, "lowest_empty_state_shares": {"O": 0.64, "Si": 0.14, "Hf": 0.05, "La": 0.05, "Sm": 0.11}, "threshold_shift_V": -2.235, "largest_force_left_eV_per_angstrom": 0.269, "dopants": {"La": {"effective_coordination_number": 5.84, "oxygen_bond_angstrom": 2.449, "share_of_its_oxygens_on_Si": 0.29, "share_of_its_oxygens_on_Hf": 0.71}, "Sm": {"effective_coordination_number": 4.95, "oxygen_bond_angstrom": 2.301, "share_of_its_oxygens_on_Si": 0.39, "share_of_its_oxygens_on_Hf": 0.61}}, "Si_O_Si_bridges": 42, "oxygens_on_one_Si": 12, "O_O_bonds": 0}, "structure_from_the_learned_potentials": {"cell_angstrom": [10.5, 10.5, 30.0], "elements": "O O Si O Si O O O O O Si Si O O O O O O O Si O O Si O O O O O Si O O O O Si O Si O Si O O Si O O O Si O O O Si O Si Si Si Si Si O O O O O O O O O Si Si Si Si O Si O Si Hf O O O Hf Hf O O O O O O Hf Hf O O O O O O O O O O O O O O O Hf Hf O O Hf Hf O O Hf Hf O O O Hf O O Hf Hf Hf O Hf O O O O O Hf O O Hf Hf O Hf O O O O Hf Hf O O Hf Hf La O O O O O Sm O O La O Sm Sm La O Sm O La O O", "tags": "00010011011110000011101100110101000001010110010010111111110011111000000011221221212122212111122122222211211112222122112211212112221121111212111211111111111111111111", "positions_angstrom": [[3.497, 2.172, 6.518], [4.709, 10.22, 8.845], [0.591, 2.062, 8.88], [7.43, 2.547, 9.715], [2.102, 1.363, 6.528], [1.678, 7.81, 5.42], [0.799, 1.958, 10.478], [4.233, 4.67, 13.012], [9.574, 1.588, 8.536], [8.546, 1.799, 17.281], [6.054, 3.393, 9.433], [9.843, 5.768, 12.322], [5.47, 3.847, 10.849], [1.025, 2.388, 5.863], [9.637, 4.157, 6.611], [4.038, 8.484, 6.072], [7.383, 0.137, 8.487], [5.687, 0.768, 6.678], [4.55, 8.624, 10.822], [5.041, 5.171, 11.665], [0.55, 6.405, 13.209], [10.448, 8.305, 9.153], [4.424, 10.221, 10.481], [9.825, 6.227, 10.742], [1.365, 6.654, 7.801], [8.922, 6.267, 8.232], [8.54, 0.351, 10.781], [2.265, 7.771, 10.086], [2.509, 8.99, 6.178], [7.18, 8.704, 12.35], [2.26, 10.498, 5.653], [2.936, 0.324, 10.874], [4.19, 7.248, 8.449], [8.236, 1.189, 9.355], [9.948, 6.637, 5.886], [6.011, 10.142, 7.82], [7.526, 5.428, 6.192], [3.834, 7.418, 10.025], [5.747, 3.474, 6.593], [6.335, 4.68, 18.457], [4.978, 2.168, 7.133], [6.281, 7.079, 14.301], [9.6, 4.179, 12.33], [4.911, 2.234, 8.776], [9.001, 5.64, 6.74], [8.589, 6.601, 13.116], [5.216, 6.1, 6.553], [1.629, 1.094, 8.077], [1.963, 1.455, 11.551], [0.963, 3.523, 8.24], [8.452, 9.228, 11.406], [9.332, 7.18, 9.532], [4.701, 1.32, 19.694], [3.738, 3.08, 13.276], [7.059, 7.16, 12.905], [4.0, 6.026, 10.796], [8.214, 8.207, 10.137], [2.869, 2.734, 11.946], [6.573, 4.87, 8.646], [2.074, 9.091, 7.731], [5.082, 2.226, 13.274], [5.534, 0.467, 11.398], [7.402, 1.105, 13.308], [2.908, 2.927, 14.653], [5.812, 0.79, 13.013], [6.244, 4.941, 7.039], [4.938, 7.596, 7.081], [1.471, 7.997, 8.726], [6.199, 8.6, 7.353], [1.042, 6.544, 6.202], [1.518, 5.007, 5.918], [0.704, 3.779, 6.638], [9.878, 6.209, 20.276], [5.835, 1.454, 18.518], [6.374, 6.569, 22.764], [9.874, 4.046, 22.574], [6.496, 4.151, 20.396], [8.124, 5.454, 23.056], [8.12, 9.333, 24.51], [3.363, 1.154, 18.798], [6.374, 4.044, 22.573], [8.125, 5.304, 20.902], [2.874, 6.568, 22.766], [4.598, 2.77, 20.45], [4.623, 5.454, 23.056], [1.122, 0.206, 23.042], [8.127, 6.894, 24.576], [3.787, 7.569, 16.297], [9.873, 1.325, 22.756], [1.371, 2.853, 19.744], [7.65, 2.617, 20.214], [9.85, 0.342, 19.013], [4.973, 0.137, 20.776], [4.621, 9.334, 24.514], [4.624, 6.893, 24.58], [1.175, 5.272, 20.929], [6.371, 9.297, 22.561], [4.622, 4.08, 24.526], [9.874, 6.571, 22.754], [4.622, 1.638, 24.571], [9.874, 9.3, 22.559], [6.374, 8.043, 24.147], [6.494, 8.92, 20.521], [1.005, 1.142, 12.819], [2.874, 9.294, 22.56], [7.957, 1.268, 15.493], [7.873, 1.126, 19.016], [4.583, 5.271, 20.84], [4.86, 4.894, 16.15], [1.123, 5.454, 23.055], [9.874, 8.042, 24.142], [1.124, 4.08, 24.527], [1.123, 1.637, 24.573], [1.205, 10.431, 20.847], [2.874, 8.043, 24.147], [2.873, 1.321, 22.755], [8.052, 10.472, 20.932], [10.21, 8.289, 14.248], [9.874, 2.787, 24.154], [6.373, 2.787, 24.153], [1.85, 9.471, 18.53], [1.321, 0.955, 19.016], [8.122, 4.08, 24.529], [10.046, 10.157, 15.107], [2.872, 4.044, 22.571], [8.254, 7.865, 20.655], [3.085, 4.307, 18.457], [4.622, 0.205, 23.041], [1.119, 6.893, 24.577], [6.373, 1.321, 22.758], [8.183, 8.491, 17.264], [2.878, 4.094, 20.515], [8.123, 1.638, 24.575], [2.516, 8.568, 20.229], [10.123, 5.187, 18.592], [2.402, 7.009, 18.989], [0.665, 7.841, 20.757], [1.122, 9.333, 24.513], [1.135, 4.063, 17.926], [8.123, 0.208, 23.041], [5.152, 10.224, 14.009], [7.325, 9.873, 16.018], [9.764, 9.319, 20.402], [2.873, 2.787, 24.151], [4.474, 2.76, 16.786], [7.184, 9.595, 18.735], [9.503, 2.31, 14.595], [4.672, 8.137, 20.035], [9.733, 9.113, 12.352], [9.349, 7.516, 15.9], [5.464, 8.676, 15.478], [6.33, 6.091, 11.911], [9.726, 8.03, 18.598], [4.515, 6.389, 18.274], [1.46, 8.097, 15.094], [1.096, 7.654, 17.313], [0.839, 1.357, 15.079], [7.079, 5.004, 16.249], [1.492, 5.446, 16.506], [9.346, 2.081, 12.455], [6.54, 2.669, 15.748], [2.743, 6.107, 14.768], [6.672, 7.28, 17.116], [1.178, 2.162, 17.158]]}, "structure_after_r2SCAN": {"cell_angstrom": [10.5, 10.5, 30.0], "elements": "O O Si O Si O O O O O Si Si O O O O O O O Si O O Si O O O O O Si O O O O Si O Si O Si O O Si O O O Si O O O Si O Si Si Si Si Si O O O O O O O O O Si Si Si Si O Si O Si Hf O O O Hf Hf O O O O O O Hf Hf O O O O O O O O O O O O O O O Hf Hf O O Hf Hf O O Hf Hf O O O Hf O O Hf Hf Hf O Hf O O O O O Hf O O Hf Hf O Hf O O O O Hf Hf O O Hf Hf La O O O O O Sm O O La O Sm Sm La O Sm O La O O", "tags": "00010011011110000011101100110101000001010110010010111111110011111000000011221221212122212111122122222211211112222122112211212112221121111212111211111111111111111111", "positions_angstrom": [[3.497, 2.172, 6.518], [4.709, 10.22, 8.845], [0.591, 2.062, 8.88], [7.436, 2.551, 9.692], [2.102, 1.363, 6.528], [1.678, 7.81, 5.42], [0.877, 1.93, 10.476], [4.266, 4.738, 12.934], [9.574, 1.588, 8.536], [8.821, 2.2, 17.086], [6.06, 3.389, 9.416], [9.709, 5.743, 12.259], [5.459, 3.897, 10.789], [1.025, 2.388, 5.863], [9.637, 4.157, 6.611], [4.038, 8.484, 6.072], [7.383, 0.137, 8.487], [5.687, 0.768, 6.678], [4.594, 8.619, 10.822], [5.004, 5.224, 11.565], [0.417, 6.381, 13.115], [10.448, 8.305, 9.153], [4.506, 10.223, 10.478], [9.79, 6.189, 10.682], [1.365, 6.654, 7.801], [8.922, 6.267, 8.232], [8.579, 0.335, 10.733], [2.272, 7.845, 10.084], [2.509, 8.99, 6.178], [7.156, 8.808, 12.295], [2.26, 10.498, 5.653], [3.036, 0.328, 10.854], [4.19, 7.248, 8.449], [8.236, 1.189, 9.355], [9.948, 6.637, 5.886], [6.011, 10.142, 7.82], [7.526, 5.428, 6.192], [3.828, 7.445, 10.02], [5.747, 3.474, 6.593], [6.577, 4.957, 18.209], [4.978, 2.168, 7.133], [6.131, 7.248, 14.159], [9.477, 4.169, 12.295], [4.911, 2.234, 8.776], [9.001, 5.64, 6.74], [8.426, 6.573, 12.98], [5.216, 6.1, 6.553], [1.629, 1.094, 8.077], [2.076, 1.431, 11.559], [0.963, 3.523, 8.24], [8.461, 9.258, 11.397], [9.321, 7.19, 9.52], [5.045, 1.659, 19.459], [3.873, 3.13, 13.234], [6.953, 7.256, 12.788], [3.897, 6.009, 10.715], [8.221, 8.217, 10.142], [2.917, 2.749, 11.959], [6.573, 4.87, 8.646], [2.074, 9.091, 7.731], [5.28, 2.414, 13.033], [5.67, 0.518, 11.265], [7.501, 1.197, 13.199], [3.214, 2.95, 14.672], [5.922, 0.937, 12.869], [6.244, 4.941, 7.039], [4.938, 7.596, 7.081], [1.471, 7.997, 8.726], [6.199, 8.6, 7.353], [1.042, 6.544, 6.202], [1.518, 5.007, 5.918], [0.704, 3.779, 6.638], [10.206, 6.532, 20.092], [6.203, 1.738, 18.3], [6.712, 6.906, 22.531], [10.212, 4.383, 22.341], [6.824, 4.476, 20.171], [8.462, 5.79, 22.823], [8.458, 9.67, 24.277], [3.718, 1.536, 18.533], [6.712, 4.381, 22.339], [8.437, 5.643, 20.658], [3.211, 6.905, 22.533], [4.946, 3.131, 20.167], [4.961, 5.791, 22.823], [1.46, 0.543, 22.809], [8.465, 7.231, 24.343], [3.861, 7.975, 16.324], [10.211, 1.662, 22.523], [1.724, 3.198, 19.562], [7.991, 2.961, 20.018], [10.215, 0.702, 18.79], [5.281, 0.493, 20.553], [4.959, 9.671, 24.281], [4.962, 7.23, 24.346], [1.5, 5.616, 20.716], [6.709, 9.634, 22.328], [4.96, 4.417, 24.292], [10.212, 6.908, 22.521], [4.959, 1.975, 24.338], [10.212, 9.637, 22.326], [6.712, 8.38, 23.914], [6.882, 9.273, 20.286], [1.187, 0.998, 12.821], [3.211, 9.631, 22.327], [8.008, 1.714, 15.403], [8.239, 1.474, 18.831], [4.925, 5.625, 20.608], [5.0, 5.392, 15.969], [1.46, 5.791, 22.822], [10.212, 8.378, 23.908], [1.462, 4.417, 24.294], [1.461, 1.974, 24.34], [1.548, 10.768, 20.651], [3.211, 8.38, 23.914], [3.21, 1.658, 22.522], [8.388, 10.826, 20.707], [10.358, 8.131, 14.114], [10.211, 3.124, 23.921], [6.711, 3.124, 23.919], [2.267, 9.84, 18.36], [1.675, 1.308, 18.877], [8.46, 4.417, 24.296], [10.219, 9.809, 15.623], [3.21, 4.381, 22.338], [8.606, 8.198, 20.446], [3.354, 4.683, 18.242], [4.96, 0.542, 22.807], [1.456, 7.23, 24.343], [6.711, 1.658, 22.525], [8.644, 8.945, 16.903], [3.198, 4.477, 20.297], [8.461, 1.975, 24.342], [2.878, 8.93, 20.089], [10.467, 5.529, 18.408], [2.785, 7.331, 18.922], [0.982, 8.194, 20.503], [1.46, 9.67, 24.28], [1.402, 4.349, 17.723], [8.461, 0.544, 22.808], [5.116, 10.457, 13.831], [7.456, 10.341, 15.853], [10.086, 9.643, 20.145], [3.211, 3.124, 23.917], [4.785, 3.247, 16.756], [7.658, 9.919, 18.507], [9.773, 2.095, 14.498], [5.045, 8.514, 19.853], [9.718, 9.176, 12.386], [9.273, 7.39, 15.608], [5.606, 9.047, 15.464], [6.218, 6.25, 11.742], [10.038, 8.407, 18.314], [4.89, 6.754, 18.209], [1.685, 8.199, 14.732], [1.539, 7.991, 17.14], [1.066, 1.103, 15.194], [7.348, 5.602, 15.971], [1.775, 5.667, 16.282], [9.525, 1.998, 12.352], [6.773, 3.232, 15.484], [3.252, 6.312, 14.728], [6.956, 7.762, 16.911], [1.415, 2.414, 17.019]]}, "notes_on_the_results": {"known_limit": "Where our DFT code holds a lanthanide's 4f shell in the core, it uses pslibrary's PAW files with an added f projector. That projector was set by agreement with VASP, so a repeat in VASP isn't wholly independent. "}, "run_times": ["melt and quench of 2 cells with the learned potential PET-MAD, 64 runs (164 atoms): 2,513 to 6,662 s each on 4 vCPUs (AMD EPYC, Intel Xeon).", "r²SCAN relaxation in our DFT code, 128 runs (164 atoms): 166 to 1,082 s each on 16 vCPUs (AMD EPYC, Intel Xeon).", "HSE06 single point in our DFT code, 4 runs (164 atoms): 564 to 1,004 s each on 16 vCPUs (AMD EPYC, Intel Xeon)."]}